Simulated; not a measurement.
{"formula": "ZnB2C8N8", "space_group": "P-3m1", "property": "phonon spectrum", "method": {"name": "harmonic phonons by finite displacements in r²SCAN+rVV10", "program": "The DFT code for the forces and phonopy 4.13 for the interpolation, with our own scripts for the force constants and sums", "known_error": "In our tests of r²SCAN on insulators without moments, the highest optical frequency at Γ, without any longitudinal shift, was typically 1.3% from the measured one (91 crystals) and the entropy at 298 K 1.2% (62), with nine in ten within about 6 and 4%, but one soft polar mode was 30% too low."}, "notes": ["The force constants are from frozen waves at 4 distinct wavevectors, on a superlattice that is at least 11 Å across.", "The LO–TO splitting is from Born charges and ε∞ found by perturbation theory with r²SCAN.", "The sums over the modes are given whether or not the crystal survives to each temperature, and leave out anharmonicity and thermal expansion.", "An instability between the calculated wavevectors could be missed, as could a weak one to a uniform strain.", "The Debye temperature is that of a Debye spectrum with the same mean frequency, and can lie far from the usual one, which rests on the sound waves.", "The dispersion's lines are in the reciprocal axes of the conventional cell, and run from Γ up to the wave that doubles the primitive cell. A point with * is interpolated, which is least sure for the lowest branches, and can make a real mode imaginary. At ζ = 0 the longitudinal modes have their shift for that direction.", "The remaining notes are on the crystal's structure and ground state.", "The gap in r²SCAN+rVV10 is typically 20 to 30% too narrow, by our tests."], "caution": "Some of these results are doubtful; see the notes after them.", "values": {"has_imaginary_modes": false, "highest_frequency_cm-1": 2345, "optical_frequencies_at_gamma_cm-1": [62, 79, 79, 101, 101, 113, 113, 128, 129, 164, 167, 167, 172, 172, 189, 189, 211, 246, 246, 258, 258, 261, 334, 334, 339, 348, 349, 349, 512, 512, 514, 514, 514, 516, 538, 538, 539, 539, 543, 568, 960, 960, 963, 963, 965, 965, 2307, 2307, 2338, 2338, 2339, 2339, 2344, 2345], "frequencies_at_zone_boundary_cm-1": {"L": [38, 52, 53, 86, 90, 99, 101, 107, 119, 133, 143, 154, 159, 160, 161, 176, 180, 197, 201, 204, 221, 229, 235, 244, 257, 337, 343, 343, 355, 355, 360, 509, 509, 513, 518, 521, 524, 536, 536, 537, 539, 542, 545, 960, 962, 962, 964, 967, 971, 2307, 2307, 2338, 2339, 2340, 2340, 2343, 2343], "M": [41, 50, 70, 73, 83, 101, 108, 109, 113, 121, 140, 151, 157, 158, 168, 177, 179, 189, 193, 196, 225, 243, 244, 247, 256, 335, 339, 342, 355, 357, 360, 512, 513, 513, 518, 520, 524, 534, 536, 537, 539, 542, 545, 959, 963, 964, 964, 965, 976, 2306, 2306, 2338, 2339, 2339, 2341, 2343, 2343], "A": [41, 41, 56, 56, 66, 81, 85, 85, 111, 111, 126, 159, 166, 172, 172, 175, 175, 185, 185, 236, 244, 244, 252, 259, 259, 337, 337, 341, 346, 349, 349, 511, 511, 511, 511, 515, 515, 536, 536, 541, 541, 549, 568, 960, 960, 962, 962, 963, 974, 2307, 2307, 2338, 2338, 2338, 2338, 2343, 2345]}, "dispersion_cm-1": {"(ζ, 0, 0)": {"ζ = 0": [0, 0, 0, 62, 79, 79, 101, 101, 113, 124, 128, 129, 164, 167, 169, 172, 172, 189, 211, 211, 246, 246, 258, 259, 261, 334, 334, 339, 348, 349, 350, 512, 512, 514, 514, 516, 517, 538, 538, 539, 539, 543, 568, 960, 960, 963, 965, 965, 974, 2307, 2307, 2338, 2338, 2339, 2340, 2344, 2345], "ζ = 1/4*": [27, 28, 55, 71, 90, 95, 102, 105, 114, 114, 132, 137, 148, 161, 167, 176, 186, 193, 196, 221, 225, 245, 250, 251, 258, 335, 337, 342, 351, 354, 355, 512, 513, 514, 515, 516, 521, 538, 538, 538, 539, 540, 559, 959, 961, 964, 965, 965, 975, 2306, 2307, 2338, 2338, 2339, 2340, 2343, 2344], "ζ = 1/2": [41, 50, 70, 73, 83, 101, 108, 109, 113, 121, 140, 151, 157, 158, 168, 177, 179, 189, 193, 196, 225, 243, 244, 247, 256, 335, 339, 342, 355, 357, 360, 512, 513, 513, 518, 520, 524, 534, 536, 537, 539, 542, 545, 959, 963, 964, 964, 965, 976, 2306, 2306, 2338, 2339, 2339, 2341, 2343, 2343]}, "(ζ, ζ, 0)": {"ζ = 0": [0, 0, 0, 62, 79, 79, 101, 101, 113, 124, 128, 129, 164, 167, 169, 172, 172, 189, 211, 211, 246, 246, 258, 259, 261, 334, 334, 339, 348, 349, 350, 512, 512, 514, 514, 516, 517, 538, 538, 539, 539, 543, 568, 960, 960, 963, 965, 965, 974, 2307, 2307, 2338, 2338, 2339, 2340, 2344, 2345], "ζ = 1/3*": [54, 58, 58, 92, 92, 107, 108, 110, 112, 112, 129, 129, 153, 168, 175, 175, 182, 182, 208, 219, 224, 224, 239, 239, 256, 338, 340, 340, 356, 359, 359, 513, 513, 516, 516, 523, 528, 532, 532, 537, 541, 541, 541, 962, 963, 963, 964, 964, 976, 2306, 2306, 2338, 2338, 2339, 2342, 2343, 2343], "ζ = 1/2": [41, 50, 70, 73, 83, 101, 108, 109, 113, 121, 140, 151, 157, 158, 168, 177, 179, 189, 193, 196, 225, 243, 244, 247, 256, 335, 339, 342, 355, 357, 360, 512, 513, 513, 518, 520, 524, 534, 536, 537, 539, 542, 545, 959, 963, 964, 964, 965, 976, 2306, 2306, 2338, 2339, 2339, 2341, 2343, 2343]}, "(0, 0, ζ)": {"ζ = 0": [0, 0, 0, 62, 79, 79, 101, 101, 113, 113, 128, 129, 167, 167, 171, 172, 172, 189, 189, 228, 246, 246, 258, 258, 261, 334, 334, 339, 348, 349, 349, 512, 512, 514, 514, 516, 517, 538, 538, 539, 539, 544, 568, 960, 960, 963, 963, 965, 976, 2307, 2307, 2338, 2338, 2339, 2339, 2344, 2345], "ζ = 1/4*": [25, 25, 57, 64, 70, 70, 89, 89, 116, 116, 127, 143, 164, 164, 170, 179, 179, 187, 187, 231, 244, 244, 257, 260, 260, 336, 336, 340, 347, 349, 349, 511, 511, 513, 514, 515, 515, 537, 537, 540, 540, 547, 568, 960, 960, 962, 962, 964, 975, 2307, 2307, 2338, 2338, 2339, 2339, 2344, 2345], "ζ = 1/2": [41, 41, 56, 56, 66, 81, 85, 85, 111, 111, 126, 159, 166, 172, 172, 175, 175, 185, 185, 236, 244, 244, 252, 259, 259, 337, 337, 341, 346, 349, 349, 511, 511, 511, 511, 515, 515, 536, 536, 541, 541, 549, 568, 960, 960, 962, 962, 963, 974, 2307, 2307, 2338, 2338, 2338, 2338, 2343, 2345]}}, "density_of_states": {"bin_width_cm-1": 200, "percent_of_modes": [32, 22, 21, 0, 11, 0, 0, 0, 0, 0, 0, 14]}, "mean_frequency_cm-1": 643, "mean_frequency_by_element_cm-1": {"Zn": 147, "B": 823, "C": 759, "N": 544}, "debye_temperature_of_the_mean_frequency_K": 1233, "widest_gap_cm-1": 1330, "branch_groups": [{"branches": 25, "range_cm-1": [0, 261], "kinetic_energy_percent": {"N": 60, "C": 24, "Zn": 12}}, {"branches": 6, "range_cm-1": [334, 360], "kinetic_energy_percent": {"C": 65, "N": 35}}, {"branches": 12, "range_cm-1": [509, 569], "kinetic_energy_percent": {"C": 75, "N": 25}}, {"branches": 6, "range_cm-1": [959, 976], "kinetic_energy_percent": {"B": 80, "N": 12}}, {"branches": 2, "range_cm-1": [2306, 2307], "kinetic_energy_percent": {"C": 59, "N": 41}}, {"branches": 6, "range_cm-1": [2338, 2345], "kinetic_energy_percent": {"C": 58, "N": 42}}], "zero_point_energy_meV_per_atom": 119.6, "vibrational_free_energy_meV_per_atom": {"50 K": 119, "100 K": 117, "200 K": 107, "298 K": 90, "600 K": 9, "1000 K": -147}, "vibrational_entropy_J_per_K_mol_atoms": {"50 K": 2.0, "100 K": 5.9, "200 K": 13.3, "298 K": 19.2, "600 K": 31.9, "1000 K": 42.7}, "isochoric_heat_capacity_J_per_K_mol_atoms": {"50 K": 3.7, "100 K": 8.0, "200 K": 13.3, "298 K": 16.2, "600 K": 20.0, "1000 K": 22.2}, "isochoric_specific_heat_at_298_K_J_per_g_K": 1.04, "mean_on_site_force_constant_N_per_m": {"Zn": 105, "B": 504, "C": 846, "N": 698}, "rms_displacement_along_one_axis_at_298_K_Å": {"Zn": 0.136, "B": 0.132, "C": 0.148, "N": 0.181}, "rms_displacement_along_one_axis_at_0_K_Å": {"Zn": 0.051, "B": 0.062, "C": 0.071, "N": 0.083}, "rms_displacement_by_axis_at_298_K_Å": {"Zn": {"c": 0.15, "perpendicular to c": 0.129}, "B": {"c": 0.129, "perpendicular to c": 0.133}, "C": {"c": 0.144, "perpendicular to c": 0.15}, "N": {"c": 0.17, "perpendicular to c": 0.187}}}, "structure": {"cell": {"a": 7.463, "c": 5.876}, "sites": [["Zn", "1a", 0, 0, 0], ["B", "2d", "1/3", "2/3", 0.3631], ["C", "2d", "1/3", "2/3", 0.6319], ["C", "6i", 0.2181, 0.7819, 0.2711], ["N", "2d", "1/3", "2/3", 0.828], ["N", "6i", 0.1347, 0.8653, 0.2042]], "relaxed_in": "r²SCAN+rVV10", "starting_structure": "a calculated one from the Materials Project"}, "ground_state": {"method": "r²SCAN+rVV10", "program": "dft", "energy_above_hull_meV_per_atom": 556, "magnetic_order": "none"}, "notes_on_the_results": {"notes": ["The optical frequencies at Γ are without the shift of the longitudinal modes, which takes none above the highest.", "The zone's boundary is listed only where a wave doubles the cell. The softest mode there has 49% of its kinetic energy on N, 28% on Zn and 21% on C. N moves furthest.", "The displacements are rough, since they rest on long waves that slide layers, chains or molecules past one another."]}, "run_times": {"this_property": ["r²SCAN+rVV10 single point (19 atoms, 48 k-points): 12 s on 4 vCPUs (Intel Xeon).", "r²SCAN+rVV10 single point, 60 runs: from 4 s (19 atoms, 48 k-points) to 23 s (38 atoms, 24 k-points) on 16 vCPUs, summing to 12 min.", "r²SCAN DFPT permittivity and Born charges with their ground state (19 atoms, 36 k-points, further k-points of its own for the field's response): 49 s on 4 vCPUs (AMD EPYC 7R43).", "phonopy, phonon spectrum and thermal properties from given force constants (19 atoms): 6 s on 4 vCPUs (AMD EPYC).", "phonopy, phonon density of states from given force constants (19 atoms): 3 s on 4 vCPUs (AMD EPYC).", "phonopy, phonon dispersion from given force constants (19 atoms): 2 s on 4 vCPUs (AMD EPYC).", "Together these used 3.2 vCPU-hours."]}}